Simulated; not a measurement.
{"formula": "Nb5Mo4Co", "space_group": "P4/mmm", "property": "relaxed structure and formation energy", "method": {"name": "r²SCAN", "program": "dft", "known_error": "On magnetic metals in our tests, it missed measured formation enthalpies by 0.08 eV per atom and volumes by 2% on average. Its competing phases and elements may have used any of our builds. Put on one zero, their energies agreed within 0.13 meV per atom in nine of ten, but about one magnetic run in fifty ended in another state."}, "notes": ["A learned potential took the relaxation's first steps, and DFT finished it. No distortion of lower symmetry was looked for, except any that an order of spins or orbitals brings, so the crystal may be unstable against one.", "The hull is built from a list of measured and predicted phases of these elements, in the same method. Most of those were relaxed by a learned potential and then loosely by DFT, which in a few left the potential's cell as it was.", "In our tests the cohesive energies of 22 transition metals missed by 0.4 eV per atom on average, and a compound carries its elements' errors in proportion.", "The states at the Fermi level are averaged over about 0.1 eV.", "A label such as Nb1 counts that element's sites, in the structure's order.", "The formation energy is relative to bcc Nb, bcc Mo and ferromagnetic fcc Co (lower in r²SCAN than its usual form).", "Our list of phases has no other structure of this formula, so none was compared.", "r²SCAN puts the magnetic metals Cr, Fe and Co too low in energy beside many of their compounds, so one that has been made can seem unstable, most of all where that element is among its competing phases. In our tests, the formation energies of CoSb, Co₂P, Zr₂Co, HfCo₂, FeGe, FeSi and Cr₃Si lay about 0.1 to 0.2 eV per atom above measured ones, but those of Pt's alloys with Cr or Fe (CrPt₃, FePt, FePt₃ and Fe₃Pt) lay about as far below.", "r²SCAN can give a metal moments that are too large, or that the real one lacks, and can choose the wrong order."], "caution": "Some of these results are doubtful; see the notes after them.", "values": {"formation_energy_eV_per_atom": -0.105, "energy_above_hull_meV_per_atom": 25, "cohesive_energy_eV_per_atom": 6.05, "band_gap_eV": 0.0, "states_at_fermi_level_per_eV_per_atom": 0.66, "unenhanced_sommerfeld_coefficient_mJ_per_K2_per_mol_of_atoms": 1.56, "density_g_per_cm3": 9.24, "volume_Å3_per_atom": 16.31, "magnetic_order": "ferromagnetic", "kind_of_order_is_decided_in_this_method": false, "net_moment_μB_per_formula_unit": 1.47, "dimensions_of_bonding": 3, "is_polar": false, "nearest_neighbours_Å": {"Nb–Co": 2.72, "Nb–Mo": 2.76}, "neighbours": {"Nb1": "8 Mo at 2.78 Å and 6 Nb (4 at 3.21 and 2 at 3.24 Å)", "Nb2": "8 Mo (4 at 2.78 and 4 at 2.79 Å) and 6 Nb (1 at 3.18, 4 at 3.21 and 1 at 3.24 Å)", "Nb3": "4 Co at 2.72 Å, 4 Mo at 2.76 Å and 6 Nb (1 at 3.00, 1 at 3.18 and 4 at 3.21 Å)", "Mo1": "8 Nb (4 at 2.78 and 4 at 2.79 Å) and 6 Mo (5 at 3.21 and 1 at 3.24 Å)", "Mo2": "8 Nb (4 at 2.76 and 4 at 2.78 Å), 1 Co at 3.07 Å and 5 Mo (4 at 3.21 and 1 at 3.24 Å)", "Co": "8 Nb at 2.72 Å and 2 Mo at 3.07 Å"}, "shortest_distances_of_other_pairs_Å": {"Co–Co": 3.21}, "lowest_mixture_of_other_formulas": [{"formula": "NbMo", "space_group": "Pm-3m", "share_of_atoms": 0.8, "formation_energy_eV_per_atom": -0.13, "structure_is_from": "OQMD"}, {"formula": "NbCo", "space_group": "Pm-3m", "share_of_atoms": 0.2, "formation_energy_eV_per_atom": -0.127, "structure_is_from": "the Materials Project"}], "energy_above_that_mixture_meV_per_atom": 25}, "structure": {"cell": {"a": 3.21, "c": 15.828}, "sites": [["Nb", "1a", 0, 0, 0], ["Nb", "2g", 0, 0, 0.2045], ["Nb", "2g", 0, 0, 0.4054], ["Mo", "2h", 0.5, 0.5, 0.1015], ["Mo", "2h", 0.5, 0.5, 0.3059], ["Co", "1d", 0.5, 0.5, 0.5]], "relaxed_in": "r²SCAN", "before_relaxation": {"source": "a calculated one from the Alexandria database", "space_group": "P4/mmm", "cell": {"a": 3.225, "c": 15.866}, "sites": [["Nb", "1a", 0, 0, 0], ["Nb", "2g", 0, 0, 0.205], ["Nb", "2g", 0, 0, 0.406], ["Mo", "2h", 0.5, 0.5, 0.1018], ["Mo", "2h", 0.5, 0.5, 0.3071], ["Co", "1d", 0.5, 0.5, 0.5]]}}, "notes_on_the_results": {"notes": ["The magnetic order is undecided, since the lowest states are too close to rank with confidence."]}, "run_times": {"relaxation_and_ground_state": ["The learned potential PET-OMat, first guess at the structure, which DFT may not use (10 atoms): 9 s on 4 vCPUs (AMD EPYC).", "r²SCAN single point, 5 runs (10 atoms): from 11 s (288 k-points, light settings) to 27 s (512 k-points, spin-polarised) on 4 vCPUs (AMD EPYC), summing to 81 s.", "r²SCAN single point, 9 runs (spin-polarised): from 14 s (20 atoms, 144 k-points, light settings) to 2.2 min (40 atoms, 128 k-points) on 16 vCPUs (AMD EPYC), summing to 6.1 min.", "r²SCAN relaxation, 5 runs (spin-polarised): from 18 s (10 atoms, 256 k-points, 5 steps) to 1.9 min (40 atoms, 128 k-points, 5 steps) on 16 vCPUs (AMD EPYC), summing to 4.4 min.", "r²SCAN single point with band energies (10 atoms, 512 k-points, bands at 145 k-points, spin-polarised): 20 s on 16 vCPUs (AMD EPYC).", "Together these used 3.0 vCPU-hours."]}}